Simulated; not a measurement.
{"formula": "CaMgSi", "space_group": "Pnma", "property": "lattice thermal conductivity", "of": {"temperature_K": 300}, "method": {"name": "the phonons' Boltzmann equation with three-phonon, four-phonon and isotope scattering, and wave-like tunnelling between branches, on forces from r²SCAN", "program": "The DFT code, phono3py 4.13 and FourPhonon 1.3, with our own scripts for the force constants", "known_error": "In our test of r²SCAN near 300 K on 44 crystals that are bonded in three dimensions, it lay typically 13% above single crystals' measured values and 50% above polycrystals', and one in ten was off by a factor of 2."}, "notes": ["The conductivity is a mean over directions, for the perfect lattice as it is at 0 K, whether or not that survives to this temperature.", "The force constants were fitted to the forces in 118 randomly displaced supercells, without the long-range forces of Born charges, for which the crystal's gap in r²SCAN is too narrow.", "The strongest bonds set the cubic forces' share, which says little of a loosely held atom.", "The carriers' medians are weighted by the heat that each mode carries, and that of the free path needn't be the product of the other two. These medians follow whichever modes still carry the heat, so more scattering can raise them.", "Branches are counted from the lowest at each wavevector.", "The phonons' mesh has 637 wavevectors, and a listed mode's share of the heat is that of all its equivalent wavevectors together. The modes nearest Γ also stand for the longer waves that the mesh misses, so their shares, and those of the lowest frequencies, depend on the mesh.", "Tunnelling between branches is in the conductivity, and is left out of the shares of the heat and of the medians.", "The grains' walls are taken to scatter every phonon. The values by axis within one grain have the bulk crystal's tunnelling.", "Wavevectors q are in the reciprocal axes of the conventional cell."], "caution": "The crystal's structure or ground state is in some doubt; see the notes after the results.", "values": {"conductivity_W_per_m_K": 5.7, "conductivity_by_axis_W_per_m_K": {"a": 5.8, "b": 5.9, "c": 5.3}, "isotopically_pure_conductivity_W_per_m_K": 5.9, "conductivity_in_100_nm_grains_W_per_m_K": 4.2, "conductivity_by_axis_within_one_100_nm_grain_W_per_m_K": {"a": 4.2, "b": 4.3, "c": 4.1}, "frequency_below_which_heat_is_carried_in_100_nm_grains_cm-1": {"50%": 105, "90%": 210}, "percent_of_heat_by_the_lowest_three_branches_in_100_nm_grains": 57, "lattice_thermal_diffusivity_mm2_per_s": 3.4, "isochoric_heat_capacity_MJ_per_m3_K": 1.67, "heat_carriers": {"median_free_path_nm": 24, "median_speed_km_per_s": 3.6, "median_lifetime_ps": 6.2, "percent_of_heat_capacity_that_carries_half_the_heat": 1.7}, "frequency_below_which_heat_is_carried_cm-1": {"50%": 89, "90%": 201}, "percent_of_heat_by_frequency_cm-1": {"0 to 50": 20, "50 to 75": 20, "75 to 100": 18, "100 to 125": 13, "125 to 150": 7, "150 to 175": 5, "175 to 200": 6, "200 to 225": 6, "over 225": 5}, "percent_of_heat_by_branch": {"1": 21, "2": 20, "3": 25, "4": 4, "5": 3, "6": 1, "7 to 36": 26}, "modes_that_carry_the_most_heat": [{"branch": 3, "at": "q = (0, 1/13, 0)", "equivalent_wavevectors": 2, "frequency_cm-1": 40, "speed_km_per_s": 6.8, "lifetime_ps": 38, "percent_of_heat": 2.7}, {"branch": 3, "at": "q = (1/7, 1/13, 1/7)", "equivalent_wavevectors": 8, "frequency_cm-1": 72, "speed_km_per_s": 6.7, "lifetime_ps": 9.5, "percent_of_heat": 2.1}, {"branch": 3, "at": "q = (1/7, 0, 0)", "equivalent_wavevectors": 2, "frequency_cm-1": 45, "speed_km_per_s": 7.0, "lifetime_ps": 23, "percent_of_heat": 2.0}, {"branch": 3, "at": "q = (1/7, 0, 1/7)", "equivalent_wavevectors": 4, "frequency_cm-1": 57, "speed_km_per_s": 6.5, "lifetime_ps": 16, "percent_of_heat": 1.9}, {"branch": 3, "at": "q = (0, 1/13, 1/7)", "equivalent_wavevectors": 4, "frequency_cm-1": 59, "speed_km_per_s": 7.1, "lifetime_ps": 14, "percent_of_heat": 1.9}, {"branch": 3, "at": "q = (0, 0, 1/7)", "equivalent_wavevectors": 2, "frequency_cm-1": 37, "speed_km_per_s": 6.3, "lifetime_ps": 27, "percent_of_heat": 1.7}, {"branch": 3, "at": "q = (1/7, 1/13, 0)", "equivalent_wavevectors": 4, "frequency_cm-1": 60, "speed_km_per_s": 6.8, "lifetime_ps": 12, "percent_of_heat": 1.6}, {"branch": 1, "at": "q = (1/7, 1/13, 0)", "equivalent_wavevectors": 4, "frequency_cm-1": 38, "speed_km_per_s": 4.2, "lifetime_ps": 29, "percent_of_heat": 1.5}], "heat_capacity_weighted_anharmonic_linewidth_percent_of_frequency": 1.0, "cubic_forces_at_classical_thermal_displacements_percent_of_harmonic": 17, "four_phonon_percent_of_heat_carrying_phonons_scattering": 6, "tunnelling_percent_of_conductivity": 4}, "structure": {"cell": {"a": 7.473, "b": 4.426, "c": 8.272}, "sites": [["Ca", "4c", 0.0189, 0.25, 0.1811], ["Mg", "4c", 0.1435, 0.25, 0.5639], ["Si", "4c", 0.271, 0.25, 0.8861]], "relaxed_in": "r²SCAN", "starting_structure": "a measured one from the Crystallography Open Database"}, "ground_state": {"method": "r²SCAN", "program": "dft", "energy_above_hull_meV_per_atom": 0, "magnetic_order": "none"}, "notes_on_the_results": {"notes": ["The conductivity would be 7% higher without four-phonon scattering, and 1% lower in the relaxation-time approximation.", "Our own correction for the longest sound waves, which phono3py's mesh samples poorly, gives 10% of the conductivity.", "Tunnelling isn't calculated again for the mean values without four-phonon scattering, with one isotope of each element and in grains, but is held at 0.24 W/(m K).", "By the fitted force constants, the lowest optical mode at Γ is 126 cm⁻¹, with 60% of its kinetic energy on Ca, 25% on Si and 14% on Mg; and the lowest mode of the waves that double the cell, at q = (0, 0, 1/2), is 79 cm⁻¹, moving the atoms mostly along a, with 49% of its kinetic energy on Ca, 26% on Si and 25% on Mg.", "A separate calculation of its harmonic spectrum, by frozen waves, found no imaginary mode at its own wavevectors.", "The remaining notes are on the crystal's structure and ground state.", "Learned potentials relaxed some other structures of this formula and put them higher, and DFT didn't calculate them, so one may still be lower.", "In r²SCAN, a gap as narrow as this crystal's is often half the real one, or less."]}, "run_times": {"this_property": ["Drawing of randomly displaced supercells: 2 s on 4 vCPUs (AMD EPYC).", "r²SCAN single point, 122 runs: from 13 s (48 atoms, 12 k-points) to 51 s (48 atoms, 36 k-points) on 16 vCPUs, summing to 55 min.", "phono3py and FourPhonon, phonon Boltzmann transport with three-phonon scattering and randomly sampled four-phonon processes, after a fit of force constants to given forces (12 atoms, 637 three-phonon q-points): 2.3 min on 16 vCPUs (Intel Xeon).", "Together these used 15 vCPU-hours."]}}